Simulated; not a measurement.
{"formula": "Cr2C", "space_group": "Pnnm", "property": "altermagnetism and spin splitting", "method": {"name": "r²SCAN", "program": "dft", "known_error": "Its classing of a given order agreed with a second analysis for all 137 antiferromagnets in our tests, so it is as sure as the calculated order and structure."}, "notes": ["The remaining notes are on the crystal's structure and ground state.", "r²SCAN puts the magnetic metals Cr, Fe and Co too low in energy beside many of their compounds, so one that has been made can seem unstable, most of all where that element is among its competing phases.", "r²SCAN can give a metal moments that are too large, or that the real one lacks, and can choose the wrong order."], "values": {"is_altermagnet": false, "largest_spin_moment_within_a_sphere_μB": 1.89, "best_other_order_less_best_altermagnet_meV_per_magnetic_atom": -61}, "structure": {"cell": {"a": 4.53, "b": 4.77, "c": 2.941}, "sites": [["Cr", "4g", 0.2453, 0.3545, 0], ["C", "2a", 0, 0, 0]], "relaxed_in": "r²SCAN", "starting_structure": "a calculated one from the Alexandria database"}, "ground_state": {"method": "r²SCAN", "program": "dft", "energy_above_hull_meV_per_atom": 13, "magnetic_order": "antiferromagnetic"}, "notes_on_the_results": {"notes": ["In the calculated order, spins are opposed in all of the Cr–Cr pairs at 2.62 Å and in all at 2.69 Å. The real crystal's pattern can be another.", "It isn't an altermagnet, since an inversion takes one spin's atoms to the other's, which makes the two spins' bands the same at every k-point. Of the orders that were searched, the best altermagnet lies 61 meV per Cr higher.", "The remaining notes are on the crystal's structure and ground state.", "Another structure of this formula, one built by analogy with a form of V₂C, in space group Pbcn, lies 8 meV per atom below the crystal."]}}